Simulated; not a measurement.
{"formula": "SmP5O14", "space_group": "P2_1/c", "property": "electric field gradients and quadrupole couplings", "method": {"name": "r²SCAN", "program": "our DFT code", "known_error": "In our tests on 74 crystals, 83 quadrupole couplings of various elements lay typically 10% from the measured ones, and within 25% four times in five, though small ones can be far off."}, "notes": ["The gradients are for atoms at rest. Vzz is the tensor's principal value of largest size. A coupling is the size of eQVzz/h, for the isotope's tabulated quadrupole moment Q (Stone, IAEA, INDC(NDS)-0833, 2021). A site's number counts its element's sites in the structure's order.", "Any hyperfine field from the 4f moments of Sm is left out.", "The remaining notes are on the crystal's structure and ground state.", "Sm is calculated as trivalent, with its 4f electrons held in the core, so their moment and levels are left out. Its PAW file is pslibrary's, regenerated with an added f projector that was set by agreement with VASP.", "Sm's empty 4f level may really lie below the conduction band, and narrow the gap.", "The gap in r²SCAN is usually too narrow, unless a real 4f level lies inside it."], "caution": "Some of these results are doubtful; see the notes after them.", "structure": {"cell": {"a": 8.766, "b": 8.963, "c": 12.983, "beta": 90.64}, "sites": [["Sm", "4e", 0.2227, 0.1908, 0.0015], ["P", "4e", 0.0099, 0.5071, 0.7029], ["P", "4e", 0.1848, 0.745, 0.5], ["P", "4e", 0.2524, 0.5471, 0.1652], ["P", "4e", 0.2752, 0.5517, 0.8362], ["P", "4e", 0.492, 0.003, 0.8272], ["O", "4e", 0.0313, 0.6864, 0.9933], ["O", "4e", 0.0845, 0.119, 0.8515], ["O", "4e", 0.0883, 0.116, 0.1498], ["O", "4e", 0.0875, 0.5687, 0.2067], ["O", "4e", 0.1319, 0.6006, 0.7708], ["O", "4e", 0.2092, 0.5823, 0.4987], ["O", "4e", 0.2668, 0.0962, 0.3837], ["O", "4e", 0.2796, 0.0921, 0.609], ["O", "4e", 0.2752, 0.6932, 0.101], ["O", "4e", 0.295, 0.6851, 0.9128], ["O", "4e", 0.3606, 0.5794, 0.2588], ["O", "4e", 0.4139, 0.5818, 0.7647], ["O", "4e", 0.4164, 0.1158, 0.1237], ["O", "4e", 0.4223, 0.1242, 0.8876]], "relaxed_in": "r²SCAN", "starting_structure": "a calculated one from the Materials Project"}, "values": {"sites": {"Sm": {"Vzz_1e21_V_per_m2": null}, "P1": {"Vzz_1e21_V_per_m2": -8.68, "asymmetry": 0.51}, "P2": {"Vzz_1e21_V_per_m2": -8.85, "asymmetry": 0.47}, "P3": {"Vzz_1e21_V_per_m2": -5.12, "asymmetry": 0.2}, "P4": {"Vzz_1e21_V_per_m2": -5.19, "asymmetry": 0.24}, "P5": {"Vzz_1e21_V_per_m2": -9.35, "asymmetry": 0.6}, "O1": {"Vzz_1e21_V_per_m2": 8.5, "asymmetry": 0.17, "Vzz_axis": "towards a neighbouring P", "isotope": "17O", "quadrupole_coupling_size_MHz": 5.26, "highest_NQR_line_MHz": 1.57}, "O2": {"Vzz_1e21_V_per_m2": 8.62, "asymmetry": 0.1, "Vzz_axis": "towards a neighbouring P", "isotope": "17O", "quadrupole_coupling_size_MHz": 5.34, "highest_NQR_line_MHz": 1.6}, "O3": {"Vzz_1e21_V_per_m2": 8.58, "asymmetry": 0.03, "Vzz_axis": "towards a neighbouring P", "isotope": "17O", "quadrupole_coupling_size_MHz": 5.31, "highest_NQR_line_MHz": 1.59}, "O4": {"Vzz_1e21_V_per_m2": 13.8, "asymmetry": 0.34, "Vzz_axis": "at 21° to its shortest bond (to P)", "isotope": "17O", "quadrupole_coupling_size_MHz": 8.54, "highest_NQR_line_MHz": 2.51}, "O5": {"Vzz_1e21_V_per_m2": 13.5, "asymmetry": 0.38, "Vzz_axis": "at 22° to its shortest bond (to P)", "isotope": "17O", "quadrupole_coupling_size_MHz": 8.33, "highest_NQR_line_MHz": 2.44}, "O6": {"Vzz_1e21_V_per_m2": 8.96, "asymmetry": 0.08, "Vzz_axis": "towards a neighbouring P", "isotope": "17O", "quadrupole_coupling_size_MHz": 5.55, "highest_NQR_line_MHz": 1.66}, "O7": {"Vzz_1e21_V_per_m2": 8.45, "asymmetry": 0.03, "Vzz_axis": "towards a neighbouring P", "isotope": "17O", "quadrupole_coupling_size_MHz": 5.23, "highest_NQR_line_MHz": 1.57}, "O8": {"Vzz_1e21_V_per_m2": 8.43, "asymmetry": 0.02, "Vzz_axis": "towards a neighbouring P", "isotope": "17O", "quadrupole_coupling_size_MHz": 5.22, "highest_NQR_line_MHz": 1.57}, "O9": {"Vzz_1e21_V_per_m2": 13.5, "asymmetry": 0.41, "Vzz_axis": "at 23° to its shortest bond (to P)", "isotope": "17O", "quadrupole_coupling_size_MHz": 8.33, "highest_NQR_line_MHz": 2.42}, "O10": {"Vzz_1e21_V_per_m2": 13.7, "asymmetry": 0.35, "Vzz_axis": "at 23° to its shortest bond (to P)", "isotope": "17O", "quadrupole_coupling_size_MHz": 8.51, "highest_NQR_line_MHz": 2.49}, "O11": {"Vzz_1e21_V_per_m2": 14.4, "asymmetry": 0.25, "Vzz_axis": "at 18° to its shortest bond (to P)", "isotope": "17O", "quadrupole_coupling_size_MHz": 8.92, "highest_NQR_line_MHz": 2.64}, "O12": {"Vzz_1e21_V_per_m2": 14.5, "asymmetry": 0.24, "Vzz_axis": "at 18° to its shortest bond (to P)", "isotope": "17O", "quadrupole_coupling_size_MHz": 8.98, "highest_NQR_line_MHz": 2.66}, "O13": {"Vzz_1e21_V_per_m2": 8.86, "asymmetry": 0.17, "Vzz_axis": "towards a neighbouring P", "isotope": "17O", "quadrupole_coupling_size_MHz": 5.48, "highest_NQR_line_MHz": 1.63}, "O14": {"Vzz_1e21_V_per_m2": 8.86, "asymmetry": 0.19, "Vzz_axis": "towards a neighbouring P", "isotope": "17O", "quadrupole_coupling_size_MHz": 5.48, "highest_NQR_line_MHz": 1.63}}}, "ground_state": {"method": "r²SCAN", "program": "our DFT code", "energy_above_hull_meV_per_atom": 0, "magnetic_order_without_4f_moments": "none"}, "notes_on_the_results": {"notes": ["In 10²¹ V/m², Vzz comes out as +9.24 (asymmetry 0.99) at Sm. That isn't given as a value, since the 4f electrons are frozen as a round shell, which leaves out their own gradient.", "By Löwdin's projections, O11's p orbital along the axis of Vzz holds 1.47 electrons, and the two across it 1.81 each on average; O12's p orbital along the axis of Vzz holds 1.47 electrons, and the two across it 1.81 each on average; O4's p orbital along the axis of Vzz holds 1.48 electrons, and the two across it 1.81 each on average. These counts move charge from anions to cations, so they compare only between sites with like neighbours, and to about 0.03 electron. In our tests such counts followed large changes of a gradient, but not always those of about 10%.", "Where the asymmetry is near 1, Vzz's sign and axis say little.", "The remaining notes are on the crystal's structure and ground state.", "Learned potentials relaxed some other structures of this formula and put them higher, and DFT didn't calculate them, so one may still be lower."]}, "run_times": {"this_property": ["Our DFT code, r²SCAN single point with electric field gradients (80 atoms, 36 k-points): 41 s on 16 vCPUs (AMD EPYC).", "Our DFT code, r²SCAN single point (80 atoms, 36 k-points): 62 s on 16 vCPUs (AMD EPYC).", "Together these used 27 vCPU-minutes."]}}